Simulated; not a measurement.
{"formula": "MgMn3CrO8", "space_group": "Cm", "property": "piezoelectric response", "method": {"name": "r²SCAN+U (U = 1.7 eV on Mn and 1 eV on Cr), from the Berry phases and stresses of strained cells, the Born charges and the vibrations at Γ, at 0 K, with those charges from Berry phases, and with the electronic permittivity in HSE06, in its magnetic order", "program": "dft", "known_error": "In our tests of r²SCAN on three crystals like wurtzite, d₃₃ was 2 to 20% from the measured one, and a soft crystal's coefficients, or those whose electrons' and atoms' parts largely cancel, can be much further off; none of those tests was on a magnet."}, "notes": ["Perturbation theory here doesn't take r²SCAN with spin, so the electronic permittivity, on which k² and g rest in part, is HSE06's. In our tests HSE06's electronic permittivity was 5% below the measured one in MnO, and 7 to 25% below PBEsol+U's in four oxides.", "The coefficients are the independent ones of one domain, in Voigt's notation, with x along a and y in the plane of a and b. e is for a held strain, and d for a free crystal. Both change sign in the inverted crystal.", "The remaining notes are on the crystal's structure and ground state.", "In our tests on oxides, the gap in r²SCAN with a U missed measured ones by 0.5 eV on average, and was about as often too wide as too narrow.", "r²SCAN+U can choose the wrong magnetic order, or give one to a crystal that really has none."], "caution": "The crystal's structure or ground state is in some doubt; see the notes after the results.", "structure": {"cell": {"a": 10.148, "b": 5.749, "c": 5.814, "beta": 123.03}, "sites": [["Mg", "2a", 0, 0, 0], ["Mn", "2a", 0.3842, 0, 0.1288], ["Mn", "4b", 0.1314, 0.2557, 0.6225], ["Cr", "2a", 0.3836, 0, 0.6217], ["O", "2a", 0.1268, 0, 0.838], ["O", "2a", 0.1464, 0, 0.4118], ["O", "2a", 0.6156, 0, 0.8245], ["O", "2a", 0.6452, 0, 0.4271], ["O", "4b", 0.3618, 0.2271, 0.8609], ["O", "4b", 0.4125, 0.2239, 0.3963]], "relaxed_in": "r²SCAN+U (U = 1.7 eV on Mn and 1 eV on Cr)", "starting_structure": "a calculated one from the Materials Project"}, "values": {"largest_longitudinal_e_C_per_m2": 0.32, "largest_longitudinal_d_pC_per_N": 1.6, "largest_shear_d_pC_per_N": 2.8, "size_of_hydrostatic_d_pC_per_N": 1.3, "largest_longitudinal_g_mV_m_per_N": 18.8, "largest_thickness_coupling_k2_percent": 0.4, "largest_shear_thickness_coupling_k2_percent": 0.5, "largest_clamped_film_e31f_C_per_m2": 0.29, "largest_harvesting_figure_GPa": 1.0, "e_C_per_m2": {"e11": 0.01, "e12": -0.18, "e13": -0.06, "e15": -0.15, "e24": -0.14, "e26": -0.12, "e31": -0.28, "e32": -0.25, "e33": 0.02, "e35": -0.02}, "d_pC_per_N": {"d11": 0.3, "d12": -0.6, "d13": -0.2, "d15": -2.7, "d24": -2.5, "d26": -1.0, "d31": -1.2, "d32": -0.8, "d33": 0.7, "d35": -0.2}, "elastic_constants_GPa": {"C11": 239, "C12": 89.9, "C13": 88.7, "C22": 261, "C23": 78.2, "C33": 248, "C44": 50.0, "C55": 52.6, "C66": 74.1, "C15": -5.2, "C25": 11.9, "C35": -5.4, "C46": 15.9}}, "ground_state": {"method": "r²SCAN+U", "program": "dft", "energy_above_hull_meV_per_atom": 47, "magnetic_order": "antiferromagnetic"}, "notes_on_the_results": {"notes": ["The longitudinal e is largest in size along (x, y, z) = (0.53, 0.70, 0.48), at −0.32 C/m². Of that, 0.00 comes from the electrons with the atoms held, and −0.32 from the atoms' shifts.", "A plate's most nearly longitudinal thickness vibration has a coupling k² of up to 0.4%, with the plate's normal along (x, y, z) = (0.59, 0.59, 0.55). Along it, the static permittivity with the cell held is 11.4, and the stiffness against stretching is 235 GPa. A shear thickness vibration's k² is up to 0.5%, with the normal along (x, y, z) = (1.00, 0.00, 0.07). Its motion is along (x, y, z) = (−0.02, 0.00, 1.00), with an e of 0.15 C/m² in size and a stiffness at zero field of 52.6 GPa. The static permittivity along that normal is 9.7.", "In a film that its substrate holds in the plane, the transverse coefficient e₃₁,f, which is the charge on its faces for a stretch in the plane, is up to 0.29 C/m² in size, with the film's normal along (x, y, z) = (−0.02, 0.00, 1.00). With that normal, e₃₁,f is −0.29 C/m² for a stretch along (x, y, z) = (1.00, 0.00, 0.02), against −0.25 for one across that. Of the −0.29, +0.10 comes from the electrons with the atoms held, and −0.39 from the atoms' shifts, to which the vibration at 345 cm⁻¹ (32% Mn, 24% Mg, 22% O and 22% Cr, by kinetic energy) gives −0.42. The harvesting figure e₃₁,f²/ε is up to 1.0 GPa, with the normal along (x, y, z) = (−0.03, 0.00, 1.00), where the film's relative permittivity is 9.4.", "In size, the largest longitudinal d is 1.6 pC/N, along (x, y, z) = (0.53, 0.70, 0.48). The largest voltage coefficient g of a plate with electrodes on its faces, which is d over the free crystal's permittivity, both along its normal, is 18.8 mV m/N, along (x, y, z) = (−0.87, 0.00, 0.50). The largest shear coefficient of any cut is 2.8 pC/N in size, with the field along (x, y, z) = (0.89, 0.45, 0.00), and the shear in a plane that contains the field. The hydrostatic coefficient, which is the polarisation that an equal pressure on all sides gives, is 1.3 pC/N in size.", "For comparison, the crystal was relaxed again and calculated wholly in PBEsol, with a U of 2.8 eV on Cr and 3.9 eV on Mn. Its volume there is 0.5% larger. Its gap on the k-mesh is then 0.71 eV. That gives a largest longitudinal e of 0.29 C/m² and d of 1.8 pC/N. That relaxation, and any run in PBEsol with phonons or Berry phases, count in this record's times, but not in its values.", "The remaining notes are on the crystal's structure and ground state.", "Learned potentials relaxed some other structures of this formula and put them higher, and DFT didn't calculate them, so one may still be lower."]}, "run_times": {"this_property": ["r²SCAN+U finite-difference Γ-point phonons with their ground state (26 atoms, 81 k-points, spin-polarised): 27 min on 16 vCPUs (Intel Xeon).", "r²SCAN+U single point with Berry-phase polarisation, 56 runs (26 atoms, spin-polarised): from 32 s (6×6×6 k-mesh) to 8.4 min (7×7×7 k-mesh) on 16 vCPUs, summing to 2.5 h.", "HSE06 single point (26 atoms, 30 k-points, spin-polarised): 10 min on 16 vCPUs (Intel Xeon).", "HSE06 DFPT permittivity and Born charges with their ground state (26 atoms, 30 k-points, further k-points of its own for the field's response, spin-polarised): 13 min on 32 vCPUs (Intel Xeon).", "PBEsol+U single point, 2 runs (26 atoms, 32 k-points, spin-polarised): 13 to 15 s each on 4 vCPUs (Intel Xeon).", "PBEsol+U single point, 2 runs (26 atoms, spin-polarised): 53 s (192 k-points) and 63 s (160 k-points) on 16 vCPUs (Intel Xeon).", "PBEsol+U search for the lowest filling of the orbitals (26 atoms, 15 k-points, spin-polarised, light settings): 11 s on 4 vCPUs (Intel Xeon).", "PBEsol+U relaxation (26 atoms, 64 k-points, spin-polarised, 8 steps): 32 s on 16 vCPUs (Intel Xeon).", "PBEsol+U single point with band energies, 2 runs (26 atoms, 160 k-points, spin-polarised): 74 s (bands at 18 k-points) and 75 s (bands at 131 k-points) on 16 vCPUs (Intel Xeon).", "PBEsol+U DFPT Γ-point phonons, permittivity and Born charges with their ground state (26 atoms, 81 k-points, further k-points of its own for the field's response, spin-polarised): 4.7 min on 16 vCPUs (AMD EPYC).", "PBEsol+U single point with Berry-phase polarisation, 9 runs (26 atoms, 6×6×6 k-mesh, spin-polarised): 39 to 85 s each on 16 vCPUs, summing to 8.2 min.", "Together these used 61 vCPU-hours."]}}